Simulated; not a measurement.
{"formula": "Sr2ScGaS5", "space_group": "Cmc2_1", "property": "point defect", "of": {"defect": "interstitial H"}, "method": {"name": "HSE06 supercell at one k-point, with the atoms held where r²SCAN left them after a search in PBEsol, and corrected for its size", "program": "VASP 6.6.1, with our DFT code for the band gap and the permittivities, and pydefect 0.10.1 for the correction", "known_error": "Hydrogen's levels were 0.09 eV from measured ones on average in eight semiconductors."}, "notes": ["Charges from +1 to −1 were calculated, in a supercell of 54 atoms whose images lie 10.5 Å apart. There, at one mean-value k-point, away from Γ, VASP relaxed eleven defect structures with PBEsol, and then, with r²SCAN, the best at each charge that the defect held. A relaxation stops, often at its first step in the second functional, once it is predicted to gain under 4 meV more in the first or 8 meV in the second, and that gain is counted. One that runs out of steps may have up to 50 meV left. The size correction (after Kumagai and Oba) uses a static permittivity of 12.9 to 14.4 by axis.", "Only its likeliest places were calculated, so a lower one may have been missed. Only the nearest neighbours are listed, so longer bonds may be left out.", "The remaining notes are on the crystal's structure and ground state.", "The gap in r²SCAN is typically 20 to 30% too narrow, by our tests."], "caution": "Some of these results are doubtful; see the notes after them.", "values": {"host_band_gap_eV": 2.93, "stable_charges": [1, -1], "transition_levels": [{"charges": "+1/-1", "above_valence_band_eV": 2.31, "below_conduction_band_eV": 0.62}]}, "structure": {"cell": {"a": 3.861, "b": 17.436, "c": 12.265}, "sites": [["Sr", "4a", 0, 0.1177, 0], ["Sr", "4a", 0, 0.1299, 0.3634], ["Sc", "4a", 0, 0.2101, 0.6566], ["Ga", "4a", 0, 0.4404, 0.2476], ["S", "4a", 0, 0.0502, 0.6421], ["S", "4a", 0, 0.2919, 0.0191], ["S", "4a", 0, 0.3131, 0.3046], ["S", "4a", 0, 0.3509, 0.678], ["S", "4a", 0, 0.4989, 0.9062]], "relaxed_in": "r²SCAN", "starting_structure": "a calculated one from the Alexandria database"}, "ground_state": {"method": "r²SCAN", "program": "our DFT code", "energy_above_hull_meV_per_atom": 13, "magnetic_order": "none"}, "notes_on_the_results": {"notes": ["VASP then ran HSE06 on four of the defect's structures and on the perfect cell, with the atoms held. Those are the states that were stable in r²SCAN or might become so, and the hybrid hasn't tested any other charge. The valence-band top is the perfect cell's highest level, moved by r²SCAN's step from its k-point to the true top, and the gap of 2.9 eV is HSE06's by our DFT code.", "As the Fermi level rises through the gap, the defect's charge goes from +1 to −1. (+1/−1) lies 2.31 eV above the valence-band top and 0.62 eV below the conduction-band bottom. It takes more than one electron at once (negative U), and there the charge 0 lies 0.58 eV higher by a hydrogen-like estimate.", "Counting from the valence-band top, the study from r²SCAN's energies, in the same gap, has (+1/−1) at 2.27 eV.", "At a charge of +1, it has 1 S at 1.39 Å. At a charge of −1, it has 1 Sc at 1.90 Å and 2 Sr at 2.40 Å.", "HSE06 often makes so wide a gap too narrow, by a few tenths of an eV or, in the widest, by over 2 eV, so levels may lie further from one edge or both than is given, and one just inside the true gap may be missed."]}, "run_times": {"this_property": ["Our DFT code, r²SCAN single point (18 atoms, 24 k-points): 8 s on 4 vCPUs (AMD EPYC).", "Our DFT code, HSE06 single point (18 atoms, 24 k-points): 2.7 min on 16 vCPUs (Intel Xeon).", "Our DFT code, r²SCAN single point with band energies (18 atoms, 81 k-points, bands at 4 k-points): 87 s on 4 vCPUs (Intel Xeon).", "Our DFT code, r²SCAN DFPT Γ-point phonons, permittivity and Born charges with their ground state (18 atoms, 40 k-points, further k-points of its own for the field's response): 88 s on 16 vCPUs (AMD EPYC).", "pydefect, finite-size charge corrections, 17 runs: 2 to 3 s each on 4 vCPUs, summing to 40 s.", "Its runs, timed or not, include those on the perfect crystal, and the semilocal search for the defect's structures."]}}